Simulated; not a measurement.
{"formula": "Mg5Rh6Sb", "space_group": "Immm", "property": "electric field gradients and quadrupole couplings", "method": {"name": "r²SCAN", "program": "dft", "known_error": "In our tests on 74 crystals, 83 quadrupole couplings of various elements lay typically 10% from the measured ones, and within 25% four times in five, though small ones can be far off."}, "notes": ["The gradients are for atoms at rest. Vzz is the tensor's principal value of largest size. A coupling is the size of eQVzz/h, for the isotope's tabulated quadrupole moment Q (Stone, IAEA, INDC(NDS)-0833, 2021). A site's number counts its element's sites in the structure's order.", "Spin–orbit coupling is left out, which can move the gradients at and beside Sb. In our tests it moved some heavy elements' by next to nothing, and Bi's in Bi₂Se₃ by over half."], "caution": "Some of these results are doubtful; see the notes after them.", "structure": {"cell": {"a": 4.395, "b": 6.212, "c": 13.162}, "sites": [["Mg", "2a", 0, 0, 0], ["Mg", "4i", 0, 0, 0.3278], ["Mg", "4j", 0.5, 0, 0.1664], ["Rh", "4h", 0, 0.2444, 0.5], ["Rh", "8l", 0, 0.253, 0.1642], ["Sb", "2d", 0.5, 0, 0.5]], "relaxed_in": "r²SCAN", "starting_structure": "a calculated one from the Alexandria database"}, "values": {"sites": {"Mg1": {"Vzz_1e21_V_per_m2": 0.79, "asymmetry": 0.16, "isotope": "25Mg", "quadrupole_coupling_size_MHz": 3.81, "highest_NQR_line_MHz": 1.14}, "Mg2": {"Vzz_1e21_V_per_m2": -0.33, "asymmetry": 0.75, "isotope": "25Mg", "quadrupole_coupling_size_MHz": 1.6, "highest_NQR_line_MHz": 0.442}, "Mg3": {"Vzz_1e21_V_per_m2": -0.05, "asymmetry": 0.09, "isotope": "25Mg", "quadrupole_coupling_size_MHz": 0.238, "highest_NQR_line_MHz": 0.071}, "Rh1": {"Vzz_1e21_V_per_m2": -2.14, "asymmetry": 0.45}, "Rh2": {"Vzz_1e21_V_per_m2": 1.8, "asymmetry": 0.36}, "Sb": {"Vzz_1e21_V_per_m2": -2.16, "asymmetry": 0.27, "Vzz_axis": "along c", "isotope": "121Sb", "quadrupole_coupling_size_MHz": 28.4, "highest_NQR_line_MHz": 8.39}}}, "ground_state": {"method": "r²SCAN", "program": "dft", "energy_above_hull_meV_per_atom": 0, "magnetic_order": "none"}, "notes_on_the_results": {"notes": ["By Löwdin's projections, Sb's p orbital along the axis of Vzz holds 1.18 electrons, and the two across it 1.16 each on average. These counts move charge from anions to cations, so they compare only between sites with like neighbours, and to about 0.03 electron. In our tests an imbalance of under 0.2 electron followed the gradient poorly.", "At Mg1, Mg2, Mg3, Rh1 and Rh2, a coarser mesh of k-points may change the gradient by up to a quarter, or by 0.04 × 10²¹ V/m² where it is small."]}, "run_times": {"this_property": ["r²SCAN single point with electric field gradients (12 atoms, 1,080 k-points): 14 s on 16 vCPUs (AMD EPYC).", "r²SCAN single point with electric field gradients (12 atoms, 480 k-points): 28 s on 4 vCPUs (AMD EPYC).", "r²SCAN single point (12 atoms, 480 k-points): 39 s on 4 vCPUs (AMD EPYC).", "Together these used 8.2 vCPU-minutes."]}}